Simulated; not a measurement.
{"material": "amorphous SiO₂/largely crystalline HfO₂ with an oxide layer of 50% B and 50% Sc", "family": "dipole layers between amorphous silica and largely crystalline hafnia", "design": {"dopant": "B", "codopant": "Sc", "share": 50}, "added_cations_1e14_per_cm2": {"B": 3.63, "Sc": 3.63}, "method": "Learned potentials made this structure. NEP89 quenched the two films, and PET-MAD relaxed them, and then, with every mass set to 25 u, melted the middle of the stack at 5000 K, held it at 3200 K for 4.5 ps, cooled it to 1400 K in 9 ps and then to 100 K, and relaxed it. r²SCAN at 500 eV (PAW, Γ point, dipole correction) then relaxed it for up to 12 steps, towards 0.12 eV/Å. Atoms tagged 0 stayed where the potentials put them, and those tagged 2 moved as one body. The undoped stacks' and crystalline oxides' values were calculated beforehand in the DFT code, with the same PAW files. A threshold shift is the vacuum step of a blank, which is the same stack with a layer of HfO₂, less this stack's.", "check_against_measurements": "This method missed its check: for six elements, differences between mean shifts were 0.32 V off, where 0.25 was allowed and predicting no change gives 0.44. That supports a large change's direction, and not its size. The other quantities are unchecked. No measured shift was compared for B. Measured with Sc alone, in other stacks: −0.05 V for a whole film of its oxide, with fixed charge taken out (Adachi et al., ECS Transactions 11(4), 157, 2007).", "limits": "There is no silicon channel, gate metal or fixed charge, and the layer was put at the interface by hand. The potentials have no explicit long-range electrostatics. PET-MAD's energies favour large dipoles more than r²SCAN's do, so it probably exaggerates differences between layers. The slab's free faces can set its gap. The melt's height is fixed by an assumed volume for each oxide, which the added thickness mostly repeats.", "note": "This is one small glass. Its step scatters from glass to glass by 0.6 to 1.2 V, depending on the layer, so only the mean of many is a prediction. A state's shares are as the DFT code divides it among the atoms, and another division would give other shares.", "zero_of_the_shifts": "The blank only adds HfO₂ to HfO₂, which should shift nothing, yet its vacuum step lies 0.26 ± 0.05 V from that of the stack with no layer, for an unknown cause. So the zero of these shifts is unsure by about that much, and those from the blank were mostly more negative than the measured ones. This layer's mean shift is negative from the blank and positive from the stack with no layer, so the calculation doesn't show which way it moves a threshold.", "threshold_shift_of_all_cells_V": {"mean": -0.208, "standard_error": 0.075, "cells": 126, "mean_from_the_stack_with_no_layer": 0.061}, "r2SCAN": {"vacuum_step_hafnia_less_silica_eV": -2.062, "slab_gap_eV": 3.657, "highest_filled_state_shares": {"Si": 0.01, "O": 0.91, "Hf": 0.01, "Sc": 0.05, "B": 0.02}, "lowest_empty_state_shares": {"Si": 0.0, "O": 0.38, "Hf": 0.59, "Sc": 0.03, "B": 0.0}, "threshold_shift_V": 0.795, "largest_force_left_eV_per_angstrom": 0.09, "dopants": {"B": {"effective_coordination_number": 3.21, "oxygen_bond_angstrom": 1.395, "share_of_its_oxygens_on_Si": 0.08, "share_of_its_oxygens_on_Hf": 0.69}, "Sc": {"effective_coordination_number": 4.89, "oxygen_bond_angstrom": 2.098, "share_of_its_oxygens_on_Si": 0.11, "share_of_its_oxygens_on_Hf": 0.79}}, "Si_O_Si_bridges": 44, "oxygens_on_one_Si": 8, "O_O_bonds": 0}, "structure_from_the_learned_potentials": {"cell_angstrom": [10.5, 10.5, 29.0], "elements": "Si O Si O O O O O O Si O O Si O O O Si O O O Si O O O Si O O O O O Si O Si Si Si Si Si Si O O O O O Si Si O O O Si O O Si O Si Si O O Si O Si O O O O Si O O O O O Si O O O O Hf O O O O Hf O O Hf O Hf Hf O O O O O Hf O Hf O Hf O Hf Hf Hf O Hf O Hf O Hf O Hf O O Hf O O Hf O Hf O O O O O O Hf Hf Hf Hf O O O O Hf O O O O O O O O O Hf O O Sc B O Sc O B B O O O O O O B O Sc O O Sc O", "tags": "11010110011110111000000011111010111100011100100100101001100110111001000112222112122212121111211211121212221122211211221112111221122222221111221211111111111111111111", "positions_angstrom": [[7.423, 3.59, 12.002], [5.934, 4.334, 11.864], [9.562, 9.841, 6.654], [7.54, 2.59, 10.686], [8.583, 8.67, 6.046], [0.022, 1.555, 14.19], [1.77, 1.48, 12.166], [3.155, 3.699, 8.209], [9.185, 4.072, 5.949], [1.998, 5.371, 13.294], [2.332, 10.416, 10.207], [0.372, 9.664, 11.806], [7.708, 8.11, 9.834], [2.905, 9.26, 7.941], [3.597, 8.123, 10.397], [5.382, 3.37, 9.54], [2.513, 8.964, 9.504], [1.441, 1.63, 7.644], [7.373, 2.01, 6.128], [2.531, 6.176, 7.659], [7.741, 3.559, 6.58], [5.068, 5.57, 7.938], [2.299, 7.861, 5.718], [6.284, 1.317, 8.4], [1.822, 10.422, 11.766], [1.39, 2.942, 9.974], [9.11, 8.894, 10.022], [3.212, 4.655, 14.099], [7.747, 2.796, 13.343], [8.574, 0.166, 7.67], [6.469, 8.36, 12.418], [7.752, 3.458, 8.236], [3.474, 7.971, 12.038], [6.773, 2.646, 9.249], [4.705, 4.087, 10.811], [7.235, 5.414, 16.18], [7.122, 0.737, 7.143], [2.515, 6.272, 6.041], [0.587, 4.054, 7.664], [2.836, 9.396, 12.561], [8.628, 4.899, 15.513], [3.823, 5.317, 10.126], [2.121, 0.061, 5.74], [1.067, 1.28, 6.076], [8.544, 6.358, 11.741], [4.037, 5.784, 5.564], [10.129, 0.573, 5.741], [1.119, 8.137, 9.775], [3.575, 5.255, 8.493], [0.416, 9.106, 7.165], [7.895, 6.56, 10.268], [7.108, 8.424, 6.744], [8.561, 4.785, 12.009], [5.492, 5.781, 6.378], [1.964, 9.177, 6.615], [6.631, 8.79, 10.851], [7.568, 7.2, 12.758], [1.657, 3.068, 8.381], [7.347, 8.009, 8.304], [2.015, 2.939, 11.484], [6.729, 9.616, 13.394], [6.373, 9.893, 6.585], [4.965, 7.804, 12.665], [1.399, 4.219, 12.289], [10.426, 8.43, 10.845], [0.985, 2.749, 5.366], [1.237, 5.369, 5.493], [3.628, 3.108, 11.491], [6.233, 7.219, 6.112], [6.572, 4.59, 6.052], [0.334, 4.105, 6.064], [10.015, 7.086, 11.701], [0.416, 6.816, 19.974], [2.318, 8.158, 21.813], [0.555, 3.225, 23.628], [4.067, 7.044, 22.1], [5.812, 5.638, 21.614], [3.095, 0.195, 17.51], [0.848, 9.662, 19.725], [7.571, 0.418, 23.565], [5.903, 0.185, 19.545], [4.063, 3.229, 23.626], [0.561, 0.416, 23.571], [4.061, 1.794, 22.102], [9.431, 9.069, 17.666], [0.567, 7.042, 22.106], [9.344, 5.686, 19.356], [7.559, 3.227, 23.624], [5.366, 3.95, 19.139], [3.997, 6.844, 19.97], [1.734, 2.154, 18.832], [7.244, 5.126, 17.834], [9.309, 4.377, 23.201], [9.28, 6.718, 17.524], [7.117, 3.062, 18.471], [2.305, 0.381, 21.616], [0.004, 2.631, 17.914], [0.57, 4.968, 18.151], [4.79, 0.753, 16.223], [2.309, 4.376, 23.202], [2.571, 10.488, 19.425], [5.811, 2.909, 21.806], [9.404, 9.84, 19.741], [4.059, 5.668, 23.568], [0.557, 1.791, 22.099], [4.073, 8.477, 23.628], [8.399, 0.222, 16.861], [6.404, 9.982, 16.971], [5.812, 4.378, 23.196], [7.566, 8.477, 23.626], [5.817, 8.161, 21.805], [10.482, 5.47, 16.141], [0.905, 5.783, 14.431], [9.31, 5.637, 21.621], [3.74, 2.87, 18.41], [4.032, 6.742, 15.944], [9.32, 9.63, 23.197], [9.32, 8.159, 21.813], [5.558, 1.616, 17.997], [2.828, 8.031, 18.292], [7.212, 1.764, 19.998], [0.572, 8.474, 23.634], [7.655, 6.639, 20.0], [4.024, 4.756, 15.842], [5.462, 8.037, 16.343], [7.562, 1.793, 22.095], [5.82, 9.626, 23.196], [7.442, 9.515, 19.612], [4.021, 1.467, 19.994], [5.814, 0.384, 21.614], [7.558, 5.67, 23.573], [7.567, 7.044, 22.101], [4.064, 0.418, 23.57], [2.308, 2.905, 21.816], [9.315, 0.384, 21.61], [2.303, 5.633, 21.618], [0.155, 3.489, 16.123], [9.055, 3.667, 19.065], [7.996, 2.258, 16.828], [10.319, 0.986, 16.46], [0.561, 5.666, 23.578], [2.318, 9.627, 23.202], [5.972, 4.53, 15.689], [9.309, 2.912, 21.808], [8.993, 2.59, 14.823], [6.899, 0.173, 14.238], [4.184, 9.414, 15.576], [2.324, 9.058, 16.335], [7.024, 6.978, 15.831], [0.479, 0.783, 15.18], [4.09, 7.996, 19.026], [9.381, 0.984, 18.717], [1.402, 10.298, 15.174], [3.873, 2.65, 16.409], [5.314, 7.638, 18.276], [4.28, 9.322, 19.677], [3.202, 4.771, 17.846], [9.982, 7.874, 17.264], [5.864, 0.978, 14.602], [2.126, 6.176, 19.053], [0.65, 7.669, 16.595], [8.127, 0.327, 14.889], [5.869, 5.932, 19.44], [2.563, 6.703, 12.51]]}, "structure_after_r2SCAN": {"cell_angstrom": [10.5, 10.5, 29.0], "elements": "Si O Si O O O O O O Si O O Si O O O Si O O O Si O O O Si O O O O O Si O Si Si Si Si Si Si O O O O O Si Si O O O Si O O Si O Si Si O O Si O Si O O O O Si O O O O O Si O O O O Hf O O O O Hf O O Hf O Hf Hf O O O O O Hf O Hf O Hf O Hf Hf Hf O Hf O Hf O Hf O Hf O O Hf O O Hf O Hf O O O O O O Hf Hf Hf Hf O O O O Hf O O O O O O O O O Hf O O Sc B O Sc O B B O O O O O O B O Sc O O Sc O", "tags": "11010110011110111000000011111010111100011100100100101001100110111001000112222112122212121111211211121212221122211211221112111221122222221111221211111111111111111111", "positions_angstrom": [[7.352, 3.635, 11.981], [5.896, 4.417, 11.815], [9.562, 9.841, 6.654], [7.511, 2.636, 10.68], [8.583, 8.67, 6.046], [-0.203, 1.526, 14.049], [1.76, 1.498, 12.19], [3.155, 3.699, 8.209], [9.185, 4.072, 5.949], [1.915, 5.391, 13.205], [2.293, 10.438, 10.206], [0.358, 9.674, 11.827], [7.674, 8.105, 9.837], [2.905, 9.26, 7.941], [3.541, 8.136, 10.383], [5.357, 3.371, 9.526], [2.467, 8.989, 9.495], [1.441, 1.63, 7.644], [7.373, 2.01, 6.128], [2.531, 6.176, 7.659], [7.741, 3.559, 6.58], [5.068, 5.57, 7.938], [2.299, 7.861, 5.718], [6.284, 1.317, 8.4], [1.797, 10.444, 11.768], [1.375, 2.915, 9.962], [9.052, 8.915, 10.08], [3.193, 4.698, 13.924], [7.527, 2.813, 13.326], [8.574, 0.166, 7.67], [6.375, 8.333, 12.379], [7.752, 3.458, 8.236], [3.407, 7.983, 12.013], [6.755, 2.657, 9.238], [4.674, 4.1, 10.787], [7.032, 5.446, 16.103], [7.122, 0.737, 7.143], [2.515, 6.272, 6.041], [0.587, 4.054, 7.664], [2.832, 9.428, 12.549], [8.404, 4.933, 15.4], [3.796, 5.335, 10.121], [2.121, 0.061, 5.74], [1.067, 1.28, 6.076], [8.512, 6.372, 11.756], [4.037, 5.784, 5.564], [10.129, 0.573, 5.741], [1.062, 8.177, 9.771], [3.575, 5.255, 8.493], [0.416, 9.106, 7.165], [7.885, 6.558, 10.274], [7.108, 8.424, 6.744], [8.52, 4.801, 12.062], [5.492, 5.781, 6.378], [1.964, 9.177, 6.615], [6.544, 8.751, 10.816], [7.517, 7.226, 12.751], [1.657, 3.068, 8.381], [7.347, 8.009, 8.304], [1.993, 2.94, 11.464], [6.537, 9.618, 13.333], [6.373, 9.893, 6.585], [4.888, 7.73, 12.635], [1.336, 4.24, 12.204], [10.387, 8.451, 10.867], [0.985, 2.749, 5.366], [1.237, 5.369, 5.493], [3.604, 3.116, 11.474], [6.233, 7.219, 6.112], [6.572, 4.59, 6.052], [0.334, 4.105, 6.064], [9.981, 7.104, 11.73], [0.09, 6.835, 19.81], [2.009, 8.134, 21.656], [0.246, 3.201, 23.471], [3.758, 7.02, 21.943], [5.504, 5.614, 21.457], [2.826, 0.197, 17.338], [0.575, 9.664, 19.609], [7.262, 0.394, 23.408], [5.608, 0.188, 19.36], [3.754, 3.205, 23.47], [0.252, 0.392, 23.414], [3.752, 1.77, 21.945], [9.173, 9.041, 17.522], [0.258, 7.018, 21.95], [9.021, 5.663, 19.201], [7.25, 3.203, 23.467], [5.075, 3.99, 18.969], [3.688, 6.858, 19.819], [1.437, 2.123, 18.706], [7.067, 5.157, 17.758], [9.0, 4.353, 23.044], [9.034, 6.706, 17.38], [6.827, 3.078, 18.332], [1.996, 0.357, 21.459], [-0.312, 2.604, 17.806], [0.274, 4.936, 18.041], [4.504, 0.789, 16.056], [2.0, 4.352, 23.044], [2.272, 10.513, 19.252], [5.502, 2.885, 21.649], [9.127, 9.755, 19.622], [3.75, 5.644, 23.411], [0.248, 1.767, 21.942], [3.764, 8.453, 23.471], [8.142, 0.206, 16.778], [6.115, 10.026, 16.892], [5.503, 4.354, 23.038], [7.258, 8.453, 23.469], [5.508, 8.137, 21.648], [10.263, 5.444, 16.025], [0.842, 5.714, 14.394], [9.001, 5.613, 21.464], [3.442, 2.888, 18.255], [3.787, 6.77, 15.851], [9.011, 9.606, 23.04], [9.012, 8.135, 21.656], [5.264, 1.672, 17.822], [2.546, 8.061, 18.149], [6.9, 1.763, 19.832], [0.263, 8.45, 23.477], [7.354, 6.653, 19.861], [3.809, 4.78, 15.737], [5.217, 8.07, 16.218], [7.253, 1.769, 21.938], [5.511, 9.602, 23.04], [7.149, 9.526, 19.477], [3.735, 1.479, 19.835], [5.505, 0.36, 21.457], [7.249, 5.646, 23.416], [7.258, 7.02, 21.944], [3.755, 0.394, 23.413], [1.999, 2.881, 21.659], [9.006, 0.36, 21.453], [1.994, 5.609, 21.461], [-0.112, 3.463, 16.015], [8.765, 3.637, 18.98], [7.812, 2.262, 16.766], [10.054, 0.966, 16.32], [0.252, 5.642, 23.421], [2.009, 9.603, 23.045], [5.754, 4.532, 15.7], [9.0, 2.888, 21.651], [8.794, 2.555, 14.762], [6.689, 0.193, 14.15], [3.949, 9.429, 15.423], [2.093, 9.018, 16.168], [6.778, 6.999, 15.742], [0.223, 0.748, 15.043], [3.798, 8.024, 18.892], [9.124, 0.926, 18.625], [1.131, 10.246, 15.043], [3.572, 2.686, 16.254], [5.025, 7.678, 18.147], [3.979, 9.337, 19.547], [2.898, 4.792, 17.713], [9.741, 7.856, 17.125], [5.651, 1.003, 14.492], [1.816, 6.218, 18.884], [0.422, 7.641, 16.484], [7.906, 0.344, 14.816], [5.562, 5.958, 19.293], [2.42, 6.771, 12.477]]}, "run_times": ["melt and quench of 2 cells with the learned potential PET-MAD, 64 runs (164 atoms): 2,344 to 6,112 s each on 4 vCPUs (AMD EPYC, Intel Xeon).", "r²SCAN relaxation, 128 runs (164 atoms): 100 to 1,274 s each on 16 vCPUs (AMD EPYC, Intel Xeon).", "HSE06 single point, 4 runs (164 atoms): 484 to 896 s each on 16 vCPUs (AMD EPYC, Intel Xeon)."]}